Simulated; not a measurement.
{"formula": "ScMnCu4Al2", "space_group": "P4/mmm", "property": "Bader charges", "method": {"name": "r²SCAN, with Bader's analysis of the density", "program": "our DFT code", "known_error": "In our tests on over 100 crystals, our DFT code's and VASP's mean charges of an element differed by 0.01 e in the median, and by about 0.3 e at most, in perchlorates, where our DFT code's match a calculation with all the electrons."}, "notes": ["Sites are numbered by element in the order of the structure's list, and are given only where an element's atoms differ by 0.05 e or more.", "A Bader charge is not an oxidation state: in a salt it's usually smaller, and in an alloy it also counts how the atoms share the space.", "Our own script averages the atoms' charges, and gives any maximum of the density on a bond between two like atoms of a non-metal or metalloid to those atoms.", "Electrons between the atoms, as in an electride, count as an atom's unless the density has a maximum there.", "The remaining notes are on the crystal's structure and ground state.", "r²SCAN can give a metal moments that are too large, or that the real one lacks, and can choose the wrong order."], "structure": {"cell": {"a": 4.28, "c": 6.038}, "sites": [["Sc", "1a", 0, 0, 0], ["Mn", "1d", 0.5, 0.5, 0.5], ["Cu", "4i", 0, 0.5, 0.2635], ["Al", "1b", 0, 0, 0.5], ["Al", "1c", 0.5, 0.5, 0]], "relaxed_in": "r²SCAN", "starting_structure": "a calculated one from the Open Quantum Materials Database"}, "values": {"mean_charges_e": {"Sc": 1.49, "Mn": 0.63, "Cu": -1.05, "Al": 1.04}, "charges_of_unlike_sites_e": {"Al1": 1.18, "Al2": 0.89}, "mean_basin_volumes_Å3": {"Sc": 10.2, "Mn": 11.8, "Cu": 16.9, "Al": 10.5}}, "ground_state": {"method": "r²SCAN", "program": "our DFT code", "energy_above_hull_meV_per_atom": 41, "magnetic_order": "ferromagnetic"}, "run_times": {"this_property": ["Our DFT code, r²SCAN single point with Bader charges (8 atoms, 784 k-points, spin-polarised): 77 s on 4 vCPUs (AMD EPYC)."]}}